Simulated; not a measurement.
{"step": "Al(N(CH3)2)(Cp)* → Al(Cp)* + N(CH3)2*", "abbreviations": {"Cp": "cyclopentadienyl, C5H5"}, "face": "RuAl(110)", "about": "Part of a network of reactions for the thermal atomic layer deposition of RuAl on itself. The slab was cut from the crystal at rev-vdW-DF2's lattice (a = 2.993 Å), and is 6.3 Å thick, with its lowest 50% of atoms held and Al and Ru outermost. In rev-vdW-DF2 its surface energy is 42% above that of the lowest face that was tried, (100), at chemical potentials midway between those of the film's equilibria with its two neighbouring solids. In rev-vdW-DF2's tests of this slab with Cl, CO and an adatom, a finer k-mesh than the energies' moved an energy of adsorption by up to 0.007 eV (0.4%), a wider cell (where the site was the same) by 0.01 eV (0.6%), and more held layers by 0.05 eV (2.7%), where the percentages are of those energies' mean size. The clean slab has no moment in rev-vdW-DF2, but r²SCAN+rVV10 has a magnetic state that is 1 meV an atom lower, which isn't used.", "method": "Plane-wave PAW DFT in our DFT code. rev-vdW-DF2 made the structures and vibrations, from starts that learned potentials proposed, and r²SCAN+rVV10, optB88-vdW and RPBE are single points on those structures. optB88-vdW is close kin to rev-vdW-DF2, so their agreement shows little, and RPBE has no dispersion, so it binds large fragments too weakly. A star marks what is adsorbed. Each fragment is alone in its cell on a clean face, where a film that grows is crowded and rough. Energies are electronic, with no zero-point energy unless they say so. The slab is Al32Ru32, with its lowest 32 atoms held, in a cell of 1.01 nm² by 25 Å, with a dipole correction. Its k-mesh is 2×2 shifted for structures and 3×3 for energies, which are extrapolated from a Gaussian smearing of 0.2 eV. Each energy had a search for lower electronic states. rev-vdW-DF2's also tested for a magnet, and the other methods have spin only where it found one. Wavenumbers are with the slab held still, so by the reduced mass the stretch of a bond to one of its atoms is too low, by up to about half where that atom is much the lighter. Reactants and products are each at their lowest found, and apart, from runs that aren't among those timed here. Atoms count as bonded within 1.22 times the sum of their covalent radii plus 0.1 Å, and hollows of different stacking aren't told apart.", "search": "The learned potential PET-MAD began 18 scans and 40 guesses with the bonds half made, and refined the lowest, which it also tried at 24 other places. Another learned potential climbed from 32 copies of the lowest tops. DFT tried 4 of the lowest paths, and a lower one may exist. Moves between sites and conformers are taken to be faster than the step. One calculator jumped between all these structures, which is the likely cause of any warning on its trajectory's energy.", "known_errors": ["Against 15 barriers of small molecules on Ru, Rh, Ir and NiAl, derived from measurements (three are those of functionals that match molecular beams, one of them RPBE), the mean absolute error was 0.41 eV (46% of the mean size) in rev-vdW-DF2, 0.50 (55%) in r²SCAN+rVV10, 0.35 (39%) in optB88-vdW and 0.16 (18%) in RPBE. On average rev-vdW-DF2 put the 7 from the gas 0.56 eV (77%) too low, the 5 splittings on the surface 0.29 eV (31%) too low and the 3 recombinations 0.28 eV (22%) too high. In rev-vdW-DF2, 29 differences between them of over 0.2 eV (0.87 on average) were 58% off, and 86% had the right sign. So rev-vdW-DF2 missed our pass mark (0.2 eV and 25%, with differences under 50% off and 85% right in sign). RPBE met it. Trends between faces are barely tested. No measured case had a halogen, a precursor or a large ligand, or was on Mo or a silicide.", "In all 26 whole reactions that were checked against tabulated enthalpies (of metal halides, carbonyls and RuO₄), all four methods put the way from the gaseous precursor to the film too far uphill, by a mean 1.6 to 1.9 eV a molecule (47% to 57% of the mean size). Their spread doesn't show this error, and how it's shared among the steps is unknown.", "A random 162 steps were searched again on PET-MAD alone, about three times as hard and from another seed. In rev-vdW-DF2 its top was over 0.1 eV lower (about 14% of a typical barrier) in 24, and that much higher in 11. Only 10 of the lower ones were converged saddles that lead to the products, and those were at most 0.5 eV lower.", "As a test of the program alone, VASP made r²SCAN+rVV10 single points on the same structures for 1099 steps of smaller fragments without spin. Its barriers differed from our DFT code's by a mean 0.004 eV (0.6% of their mean size), and by at most 0.03."], "outcome": "The top is a saddle that was converged on DFT's forces, with a negative curvature along its mode. DFT relaxations from its two sides gave the structures before and after it. Those could stop at 0.05 eV/Å, so either may be a shelf and no true minimum.", "top_above_the_reactants_eV": {"rev-vdW-DF2": 1.1, "r²SCAN+rVV10": 1.05, "optB88-vdW": 1.11, "RPBE": 1.03, "range": "0.08 eV, 7% of their mean size (0.06 eV without RPBE)"}, "reaction_energy_eV": {"rev-vdW-DF2": 0.6, "r²SCAN+rVV10": 0.67, "optB88-vdW": 0.65, "RPBE": 0.67, "range": "0.07 eV, 11% of their mean size (0.07 eV without RPBE)", "signs": "agree"}, "rates": {"about": "By transition-state theory, at kT/h over the highest in free energy of the top and the two sides, with no tunnelling, diffusion or count of equivalent paths. Where two fragments meet, a constant is per site, and is to be multiplied by both coverages. The adsorbate's atoms vibrate harmonically on a rigid slab, with imaginary modes and those under 50 cm⁻¹ raised to that, which understates the entropy of what is loosely bound.", "°C": [200, 300, 400], "forward": {"rev-vdW-DF2_zero_point_change_to_the_top_eV": -0.08, "rev-vdW-DF2_prefactor_over_the_top_at_300_°C_per_s": "1.3e+13", "log10_rate_constant_per_s": {"rev-vdW-DF2": [2.2, 4.2, 5.5], "r²SCAN+rVV10": [2.8, 4.6, 5.9], "optB88-vdW": [2.1, 4.1, 5.4], "RPBE": [3.0, 4.8, 6.1], "range": [0.9, 0.7, 0.7], "range_without_RPBE": [0.7, 0.5, 0.5]}}, "backward": {"rev-vdW-DF2_zero_point_change_to_the_top_eV": -0.03, "rev-vdW-DF2_prefactor_over_the_top_at_300_°C_per_s": "6.8e+12", "log10_rate_constant_per_s": {"rev-vdW-DF2": [7.8, 8.7, 9.3], "r²SCAN+rVV10": [9.0, 9.7, 10.2], "optB88-vdW": [8.2, 9.0, 9.6], "RPBE": [9.3, 9.9, 10.4], "range": [1.5, 1.2, 1.1], "range_without_RPBE": [1.2, 1.0, 0.9]}}}, "in_rev-vdW-DF2": {"apart": {"Al(N(CH3)2)(Cp)*": "Al to 1 Al and 2 Ru; N to 1 Ru; C to 1 Ru (×4)", "Al(Cp)*": "Al to 2 Al and 2 Ru; C to 1 Ru (×4)", "N(CH3)2*": "H to 1 Ru; N to 1 Al and 1 Ru"}, "along_the_path": {"before": {"eV_against_the_top_on_the_structures_mesh": -0.02, "parting_Al1–N6_Å": 2.11, "bonded": "Al to 1 Al and 2 Ru; N to 1 Ru; C to 1 Ru; C to 2 Ru; H to 1 Ru"}, "top": {"eV_against_the_top_on_the_structures_mesh": 0.0, "parting_Al1–N6_Å": 2.37, "bonded": "Al to 1 Al and 2 Ru; N to 1 Al and 1 Ru; H to 1 Ru (×2); C to 1 Ru; C to 2 Ru"}, "after": {"eV_against_the_top_on_the_structures_mesh": -0.21, "parting_Al1–N6_Å": 3.31, "bonded": "Al to 2 Al and 2 Ru; N to 1 Al and 1 Ru; H to 1 Ru (×2); C to 1 Ru; C to 2 Ru"}}, "at_the_top": {"bonds_to_the_slab_Å": {"Al1–Ru(s)": [2.44, 2.58], "Al1–Al(s)": [2.54], "N6–Al(s)": [2.3], "N6–Ru(s)": [2.38], "H8–Ru(s)": [2.0], "C15–Ru(s)": [2.27], "C17–Ru(s)": [2.31, 2.39], "H18–Ru(s)": [1.92]}, "own_bonds_Å": {"Al1–N6": 2.37, "C2–N6": 1.48, "N6–C7": 1.47, "Al1–C13": 2.05, "C11–C13": 1.46, "Al1–C15": 2.48, "C13–C15": 1.51, "C15–C17": 1.46, "C17–H18": 1.17, "C11–C19": 1.37, "C17–C19": 1.47}, "bader_charge_e": 0.06, "bader_charges_e": {"Al1": 1.67, "C2": 0.28, "N6": -1.23, "C7": 0.29, "C11": -0.04, "C13": -0.54, "C15": -0.2, "C17": -0.21, "C19": -0.06}, "work_function_eV": {"clean": 4.91, "with_it": 3.92}, "d_band_centre_of_the_bonded_atoms_when_clean_eV": -0.83, "largest_move_of_a_slab_atom_Å": 0.26, "wavenumbers_cm-1": "8 76 94 106 126 159 173 188 210 231 257 268 286 300 340 406 445 487 556 623 724 743 787 801 848 850 868 890 940 957 985 1018 1042 1076 1078 1102 1153 1160 1178 1240 1260 1311 1344 1380 1399 1415 1433 1455 1486 2240 2525 2848 2910 2927 2962 2978 3019 3032 3090 3112", "structure_Å": "Al1 0.00 0.00 1.95; C2 1.08 -2.56 2.94; H3 1.02 -2.07 3.93; H4 0.06 -2.85 2.63; H5 1.67 -3.49 3.06; N6 1.69 -1.66 1.94; C7 3.00 -1.24 2.48; H8 3.47 -0.40 1.87; H9 3.69 -2.09 2.59; H10 2.89 -0.77 3.48; C11 1.70 1.45 3.79; H12 2.14 0.85 4.60; C13 0.28 1.39 3.43; H14 -0.48 1.36 4.22; C15 0.14 2.44 2.35; H16 -0.74 3.09 2.38; C17 1.47 2.94 2.02; H18 1.60 4.09 1.92; C19 2.39 2.28 2.96; H20 3.47 2.46 2.98; Al(s) 1.35 -0.66 -0.10; Ru(s) 0.58 1.82 0.20; Ru(s) -1.30 -0.72 0.01; Ru(s) 2.23 -3.02 0.06; Ru(s) 3.99 -0.71 -0.03; Ru(s) 2.15 4.15 0.08"}}, "doubts": ["Some of these results are doubtful; see the notes after them."], "notes_on_the_results": {"doubts": ["Al(N(CH3)2)(Cp)* has a ring that lies on the slab, and holds its Al by only one carbon, so it's well on the way to splitting.", "Al(Cp)* has a ring that lies on the slab, and holds its Al by only one carbon, so it's well on the way to splitting.", "On a rigid slab the saddle has no imaginary mode, so its lowest one is left out of the rates."]}, "run_times": ["a search for a fragment's poses with the learned potential PET-MAD (84 atoms): 575 s on 16 vCPUs (Intel Xeon).", "a search for a step's saddles with the learned potential PET-MAD (84 atoms): 1,112 s on 16 vCPUs (AMD EPYC).", "rev-vdW-DF2 search for a saddle and its ends in our DFT code, with the learned potential PET-MAD choosing the steps, 2 runs (84 atoms): 538 to 1,237 s each on 16 vCPUs (Intel Xeon).", "rev-vdW-DF2 relaxation of a slab in our DFT code (64 atoms): 22 s on 16 vCPUs (AMD EPYC).", "rev-vdW-DF2 single point on a slab in our DFT code, with a search for lower electronic states, 3 runs (64 to 84 atoms): 15 to 615 s each on 16 vCPUs (AMD EPYC, Intel Xeon).", "r²SCAN+rVV10 single point on a slab in our DFT code, with a search for lower electronic states, 2 runs (64 to 84 atoms): 98 to 202 s each on 16 vCPUs (AMD EPYC, Intel Xeon).", "optB88-vdW single point on a slab in our DFT code, with a search for lower electronic states, 2 runs (64 to 84 atoms): 29 to 85 s each on 16 vCPUs (AMD EPYC, Intel Xeon).", "RPBE single point on a slab in our DFT code, with a search for lower electronic states, 2 runs (64 to 84 atoms): 24 to 39 s each on 16 vCPUs (AMD EPYC, Intel Xeon).", "searches for saddles and their ends with a learned potential, and not DFT (84 atoms): 20 s on one shared H100.", "rev-vdW-DF2 force constants of an adsorbate by finite differences in our DFT code, 4 runs (84 atoms): 305 to 443 s each on 16 vCPUs (AMD EPYC, Intel Xeon)."]}